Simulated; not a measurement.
{"formula": "GaNbO4", "space_group": "C2/m", "property": "band gap under pressure", "method": {"name": "r²SCAN, from cells of slightly less and more volume with the shape and atoms relaxed, at 0 K", "program": "dft", "known_error": "In our tests of r²SCAN on nine mostly stiff crystals without moments, the gap's dE/d ln V was on average 1.0 eV from the measured one and its dE/dP 7 meV per GPa, though a soft crystal's error per GPa can be many times that."}, "notes": ["The remaining notes are on the crystal's structure and ground state.", "In a wide-gap oxide of Ti, V, Nb, Ta, Mo or W, the gap in r²SCAN is typically 0 to 15% below the measured edge of absorption, by our tests."], "structure": {"cell": {"a": 12.491, "b": 3.795, "c": 6.622, "beta": 107.9}, "sites": [["Ga", "4i", 0.1976, 0, 0.316], ["Nb", "4i", 0.1035, 0, 0.7323], ["O", "4i", 0.0543, 0, 0.3649], ["O", "4i", 0.1379, 0, 0.0162], ["O", "4i", 0.259, 0, 0.6454], ["O", "4i", 0.3621, 0, 0.2979]], "relaxed_in": "r²SCAN", "starting_structure": "a measured one from the Crystallography Open Database"}, "values": {"gap_slope_with_pressure_meV_per_GPa": 8.5, "gap_slope_with_log_volume_eV": -1.59, "least_direct_gap_slope_with_log_volume_eV": -2.59, "hydrostatic_bulk_modulus_GPa": 188}, "ground_state": {"method": "r²SCAN", "program": "dft", "energy_above_hull_meV_per_atom": 0, "band_gap_eV": 4.05, "magnetic_order": "none"}, "notes_on_the_results": {"notes": ["With 2% less and more volume (steps of 0.02 in ln V), and the shape and atoms relaxed, the pressure changes by +3.92 and −3.59 GPa, which is a bulk modulus of 188 GPa. Each 1% of volume changes a by 0.38%, b by 0.28% and c by 0.33%, and the angles too.", "The r²SCAN gap changes by +32 meV when squeezed and by −32 meV when stretched, so dE/d ln V is −1.59 eV and dE/dP is 8.5 meV per GPa.", "The least direct gap changes by +53 meV when squeezed and by −51 meV when stretched, so its dE/d ln V is −2.59 eV and its dE/dP is 13.8 meV per GPa.", "The remaining notes are on the crystal's structure and ground state.", "The crystal's relaxation began in space group C2 with 12 atoms in the primitive cell, and ended within 0.03 Å of the higher symmetry of space group C2/m."]}, "run_times": {"this_property": ["r²SCAN relaxation in a fixed cell, 7 runs (12 atoms, 270 k-points): from 7 s (1 step) to 52 s (3 steps) on 16 vCPUs, summing to 3.4 min.", "r²SCAN single point with band energies, 3 runs (12 atoms, 72 k-points, bands at 79 k-points): 10 s each on 4 vCPUs (AMD EPYC), summing to 30 s.", "Together these used 57 vCPU-minutes."]}}